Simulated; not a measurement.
{"formula": "MgIr2Zn3", "space_group": "Cmmm", "property": "Mössbauer parameters", "of": {"nucleus": "193Ir"}, "method": {"name": "r²SCAN", "program": "dft", "known_error": "These runs use's own PAW data, which differ from the ground state's."}, "notes": ["Spin–orbit coupling is left out, which can move the gradients at and beside Ir. In our tests it moved some heavy elements' by next to nothing, and Bi's in Bi₂Se₃ by over half."], "structure": {"cell": {"a": 4.254, "b": 13.172, "c": 3.062}, "sites": [["Mg", "2a", 0, 0, 0], ["Ir", "4i", 0, 0.348, 0], ["Zn", "2c", 0.5, 0, 0.5], ["Zn", "4j", 0, 0.184, 0.5]], "relaxed_in": "r²SCAN", "starting_structure": "a calculated one from the Alexandria database"}, "values": {"sites": {"Ir": {"isomer_shift_mm_per_s": -0.84, "quadrupole_splitting_mm_per_s": -1.49, "Vzz_1e21_V_per_m2": -9.4, "asymmetry": 0.39, "Vzz_axis": "along c"}}}, "ground_state": {"method": "r²SCAN", "program": "dft", "energy_above_hull_meV_per_atom": 85, "magnetic_order": "none"}, "notes_on_the_results": {"notes": ["The parameters are for atoms at rest. Velocities are for the γ ray of 73 keV. The splitting has the sign of eQVzz, for the ground level's tabulated quadrupole moment Q of +751 mb (Stone, IAEA, INDC(NDS)-0833, 2021).", "By Löwdin's projections in the DFT code, Ir's d orbitals hold 8.60 electrons, and dxy + dx²−y² − (dxz + dyz)/2 − dz² is +0.13, with z along the axis of Vzz. These counts move charge from anions to cations, so they compare only between sites with like neighbours, and to about 0.03 electron. A positive imbalance makes Vzz more positive, but uneven p orbitals, which aren't counted, often outweigh it.", "The isomer shift is against Ir metal, from the density at the nucleus by a straight line that is fitted to the measured shifts of 7 sites. So few sites make the known error itself unsure, and five of them are complex ions, which we calculated in salts of our own choice."]}, "run_times": {"this_property": ["r²SCAN single point with electric field gradients (6 atoms, 4,480 k-points): 25 s on 4 vCPUs (AMD EPYC).", "r²SCAN single point with electric field gradients on a coarser k-mesh as a check (6 atoms, 2,100 k-points): 45 s on 4 vCPUs (Intel Xeon).", "r²SCAN single point (6 atoms, 1,080 k-points): 34 s on 4 vCPUs (Intel Xeon).", "Together these used 6.9 vCPU-minutes."]}}